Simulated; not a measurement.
{"formula": "CaCo6Ga6", "space_group": "Immm", "property": "magnetic ground state among collinear orders", "method": {"name": "r²SCAN", "program": "dft", "known_error": "On metals of V to Ni other than oxides and halides in our tests, it told rightly whether a magnet has a net moment or is an antiferromagnet in 82 of 96, made strong magnets' net moments 14% too large on average, and gave moments to 13 of 22 that have no magnetic order. Its competing phases and elements may have used any of our builds. Put on one zero, their energies agreed within 0.13 meV per atom in nine of ten, but about one magnetic run in fifty ended in another state."}, "notes": ["The moments are spins alone, and a site's is that within a sphere whose radius is about 0.4 of its atom's shortest bond.", "A label such as Co1 counts that element's sites, in the structure's order.", "Moments that are too large can reverse the polarisation's sign, as they do in iron.", "r²SCAN puts the magnetic metals Cr, Fe and Co too low in energy beside many of their compounds, so one that has been made can seem unstable, most of all where that element is among its competing phases.", "In our tests r²SCAN made most magnetic metals' net moments too large, a few by over half. A weak moment can be several times too large, and even a large one may not be real."], "caution": "Some of these results are doubtful; see the notes after them.", "structure": {"cell": {"a": 4.961, "b": 8.473, "c": 8.56}, "sites": [["Ca", "2a", 0, 0, 0], ["Co", "4h", 0, 0.2587, 0.5], ["Co", "8k", 0.25, 0.25, 0.25], ["Ga", "4g", 0, 0.3439, 0], ["Ga", "4i", 0, 0, 0.3466], ["Ga", "4j", 0.5, 0, 0.1933]], "relaxed_in": "r²SCAN", "starting_structure": "a calculated one from the Alexandria database"}, "values": {"magnetic_order": "ferromagnetic", "kind_of_order_is_decided_in_this_method": false, "net_moment_μB_per_formula_unit": 9.62, "magnetisation_T": 0.62, "site_moments_μB": {"Co1": 1.76, "Co2": 1.7, "Ga1": -0.05}, "spin_polarisation_at_fermi_level_percent": -33, "list_of_orders": [{"order": "parallel spins", "energy_meV_per_magnetic_atom": 0}, {"order": "spins opposed in none of the Co2–Co2 pairs at 2.47 Å, none of the Co1–Co2 pairs at 2.48 Å and all of the Co1–Co1 pairs at 4.09 Å", "energy_meV_per_magnetic_atom": 7.1}, {"order": "spins opposed in half of the Co2–Co2 pairs at 2.47 Å, 1/4 of the Co1–Co2 pairs at 2.48 Å and all of the Co1–Co1 pairs at 4.09 Å", "energy_meV_per_magnetic_atom": 81}, {"order": "spins opposed in all of the Co2–Co2 pairs at 2.47 Å, half of the Co1–Co2 pairs at 2.48 Å and none of the Co1–Co1 pairs at 4.09 Å", "energy_meV_per_magnetic_atom": 140}]}, "ground_state": {"method": "r²SCAN", "program": "dft", "energy_above_hull_meV_per_atom": 12}, "notes_on_the_results": {"notes": ["By their coarse meshes of k-points, the list's energies can be several meV off.", "The polarisation is averaged over about 0.1 eV, and is negative since it favours the minority spin.", "The magnetic order is undecided, since the lowest states are too close to rank with confidence. One of them has opposed spins and no net moment, and the values are for another.", "This is the lowest state found from 12 collinear starts. The list's distances and energies, per Co, are from rougher runs with fewer k-points, on the structure relaxed from parallel spins. With the two compared states relaxed and with the full k-points, the best other state lies 2.5 meV per Co higher. The list leaves out further states, from +88 up."]}}